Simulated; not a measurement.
{"formula": "K2NaTlF6", "space_group": "Fm-3m", "property": "relaxed structure and formation energy", "method": {"name": "r²SCAN", "program": "our DFT code", "known_error": "On oxides and halides in our tests, it missed measured formation enthalpies by 0.07 eV per atom and volumes by 1% on average. Its competing phases and elements may have used any of our builds. Put on one zero, their energies agreed within 0.13 meV per atom in nine of ten, but about one magnetic run in fifty ended in another state."}, "notes": ["The values with spin–orbit coupling rest on a further run, with no atom moved. All the others leave it out. In our tests on six compounds, our DFT code and VASP differed by 0.01 eV per atom on average in the coupling's effect on the formation energy.", "The hull is built from a list of measured and predicted phases of these elements, in the same method. Most of those were relaxed by a learned potential and then loosely by DFT, which in a few left the potential's cell as it was.", "Without spin–orbit coupling, which lowers free atoms of Tl, Pb, Bi and Po, the cohesive energy is too high.", "The formation energy is relative to bcc K, bcc Na, hcp Tl and F₂ molecules.", "A real form can lie above another if it is made at high pressure or temperature. DFT can also misrank two forms, as r²SCAN puts rutile above anatase, and hcp Co above bcc.", "The gap of a halide in r²SCAN is typically 25 to 35% too narrow, by our tests."], "caution": "Some of these results are doubtful; see the notes after them.", "structure": {"cell": {"a": 8.694}, "sites": [["K", "8c", 0.25, 0.25, 0.25], ["Na", "4a", 0, 0, 0], ["Tl", "4b", 0.5, 0.5, 0.5], ["F", "24e", 0.2525, 0, 0]], "relaxed_in": "r²SCAN", "before_relaxation": {"source": "a calculated one from the Materials Project", "space_group": "Fm-3m", "cell": {"a": 8.891}, "sites": [["K", "8c", 0.25, 0.25, 0.25], ["Na", "4a", 0, 0, 0], ["Tl", "4b", 0.5, 0.5, 0.5], ["F", "24e", 0.2541, 0, 0]]}}, "values": {"formation_energy_eV_per_atom": -2.646, "energy_above_hull_meV_per_atom": 21, "cohesive_energy_eV_per_atom": 3.66, "band_gap_eV": 4.42, "gap_is_direct": true, "least_direct_gap_eV": 4.42, "density_g_per_cm3": 4.24, "volume_Å3_per_atom": 16.43, "magnetic_order": "none", "formation_energy_with_spin_orbit_eV_per_atom": -2.634, "band_gap_with_spin_orbit_eV": 4.4, "least_direct_gap_with_spin_orbit_eV": 4.4, "dimensions_of_bonding": 3, "is_polar": false, "nearest_neighbours_Å": {"Tl–F": 2.15, "Na–F": 2.2, "K–F": 3.07}, "neighbours": {"K": "12 F at 3.07 Å [KF₁₂ cuboctahedron]", "Na": "6 F at 2.20 Å [NaF₆ octahedron]", "Tl": "6 F at 2.15 Å [TlF₆ octahedron]", "F": "1 Tl at 2.15 Å, 1 Na at 2.20 Å and 4 K at 3.07 Å"}, "shortest_distances_of_other_pairs_Å": {"K–Na": 3.76, "K–Tl": 3.76}, "lowest_mixture_of_other_formulas": [{"formula": "K2TlF5", "space_group": "Pnma", "share_of_atoms": 0.8, "formation_energy_eV_per_atom": -2.596, "structure_is_from": "Alexandria"}, {"formula": "NaF", "space_group": "Fm-3m", "share_of_atoms": 0.2, "formation_energy_eV_per_atom": -2.951, "structure_is_from": "the Materials Project"}], "energy_above_that_mixture_meV_per_atom": 21}, "notes_on_the_results": {"notes": ["A learned potential took the relaxation's first steps, and DFT finished it. Its relaxation looked for no distortion of lower symmetry, except any that an order of spins or orbitals brings. A separate calculation of its harmonic phonons, in the same method, gave an imaginary mode. That may mean that the crystal would distort at 0 K. These values are for the structure as given.", "Through its 6 F, Na shares corners with 6 Tl. Through its 6 F, Tl shares corners with 6 Na. That count leaves out K.", "Another structure of this formula, one from Alexandria in space group P2_1/c, lies 21 meV per atom below the crystal. That structure has a formation energy of −2.667 eV per atom and 16.1 Å³ per atom, and is listed with 20 atoms in its primitive cell. On its own mesh of k-points, that structure's gap is 4.4 eV in r²SCAN.", "The relaxed crystal is itself among the listed phases, one from the Materials Project, and the Materials Project or the COD lists a sample in its space group.", "No moments survive from a start with parallel spins.", "The band gap is direct, at Γ."]}, "run_times": {"relaxation_and_ground_state": ["Our DFT code, r²SCAN single point, 3 runs (10 atoms): from 6 s (4×4×4 k-mesh, spin-polarised) to 8 s (6×6×6 k-mesh) on 4 vCPUs (AMD EPYC), summing to 20 s.", "Our DFT code, r²SCAN relaxation (10 atoms, 4×4×4 k-mesh, 5 steps): 11 s on 4 vCPUs (AMD EPYC).", "Our DFT code, r²SCAN single point with band energies, 2 runs (10 atoms, 4×4×4 k-mesh): 6 s (bands at 2 k-points) and 10 s (bands at 32 k-points) on 4 vCPUs (AMD EPYC).", "Our DFT code, r²SCAN+SOC single point with band energies (10 atoms, 4×4×4 k-mesh, bands at 8 k-points): 9 s on 4 vCPUs (AMD EPYC).", "Together these used 3.7 vCPU-minutes."]}}